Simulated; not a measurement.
{"formula": "SrSnSi3O9", "space_group": "P-6c2", "property": "point defect", "of": {"defect": "La on Sr's site"}, "method": {"name": "r²SCAN supercell at one k-point, searched from several starting structures in PBEsol, corrected for its size, and set against HSE06's band edges", "program": "VASP 6.6.1, with our DFT code for the band edges and the permittivity, and pydefect 0.10.1 for the correction"}, "notes": ["Charges from +1 to −1 were calculated, in a supercell of 84 atoms whose images lie 9.9 Å apart. There, at one mean-value k-point, away from Γ, VASP relaxed twelve defect structures with PBEsol, and then, with r²SCAN, the best at each charge that the defect held. A relaxation stops, often at its first step in the second functional, once it is predicted to gain under 4 meV more in the first or 8 meV in the second, and that gain is counted. One that runs out of steps may have up to 50 meV left. The size correction (after Kumagai and Oba) uses a static permittivity of 7.2 to 7.6 by axis.", "Where La has a partly filled d or f shell, its levels are less sure, since r²SCAN misplaces such a shell.", "The remaining notes are on the crystal's structure and ground state.", "The gap in r²SCAN is typically 20 to 30% too narrow, by our tests."], "caution": "Some of these results are doubtful; see the notes after them.", "structure": {"cell": {"a": 6.614, "c": 9.902}, "sites": [["Sr", "2a", 0, 0, 0], ["Sn", "2c", "1/3", "2/3", 0], ["Si", "6k", 0.4379, 0.0497, 0.25], ["O", "6k", 0.4157, 0.2852, 0.25], ["O", "12l", 0.0873, 0.3969, 0.1135]], "relaxed_in": "r²SCAN", "starting_structure": "a guess, made by putting other elements into another crystal's structure, and relaxing or resizing it with learned potentials"}, "values": {"host_band_gap_eV": 5.73, "stable_charges": [1, 0], "further_charges_may_be_stable": true, "transition_levels": [{"charges": "+1/0", "above_valence_band_eV": null, "below_conduction_band_eV": null}], "formation_energy_with_fermi_level_at_valence_band_top_eV": {"+1": -2.83, "0": null, "-1": 6.89}, "formation_energy_with_fermi_level_in_mid_gap_eV": 0.03, "growth_for_these_energies": {"favours_the_defect": "most", "chemical_potentials_from_elements_at_0_K_eV": {"La": -5.93, "Sr": -4.61}, "in_equilibrium_with": ["elemental Sn", "solid SiO₂ from the Materials Project", "solid SnO₂ from the Materials Project", "solid La₂Si₂O₇ from the Materials Project"]}, "unpaired_electrons": {"+1": 0, "0": 1}}, "ground_state": {"method": "r²SCAN", "program": "our DFT code", "energy_above_hull_meV_per_atom": 0, "magnetic_order": "none"}, "notes_on_the_results": {"notes": ["Aligned by the mean electrostatic potential, HSE06's valence-band top lies 0.86 eV below r²SCAN's, and its conduction-band bottom 0.28 eV above r²SCAN's, whose gap is 4.59 eV with the supercell's settings. These values leave out spin–orbit coupling, which hardly changes the ground state's gap. Unless it is said below, a deep level stays put while those edges move, so its depth changes by that edge's shift.", "It isn't known whether the defect can turn negative.", "At a charge of +1, it has 6 O at 2.55 Å, where Sr had 6 O at 2.64 Å. At a charge of 0 the defect has the localised electron. 100% of its orbital is on one La. The La's 6 bonds to O, of 2.55 Å, lengthen by between 0.14 and 0.20 Å.", "At a charge of −1 it or the atoms near it can rearrange, but the best such structure that was found misses being stable by 0.14 eV where it comes nearest: it has 6 O at 2.21 to 2.61 Å, where Sr had 6 O at 2.64 Å, and 2 O atoms have moved 0.8 to 0.9 Å towards the defect's site.", "The following capture's numbers are only for information, and aren't settled, since the energy of one of its two charges isn't. At a charge of 0 the defect can capture a hole from the valence-band top, which frees 3.86 eV. The atoms then move, by 3.2 amu^½ Å in mass-weighted distance, and give 1.13 eV to phonons, so the emission peaks at 2.73 eV. Of that relaxation, 0.40 eV is the correction for the cell's size, mostly for the ions' polarisation beyond it. The motion and its forces are only those within the cell. By the forces that set off that motion, the phonons' mean energy is 61 meV, and so the Huang–Rhys factor is 18. That makes the band 0.62 eV wide at half its height in the cold, and 0.68 eV at 300 K. The two states' parabolas cross 1.6 eV up, which is the classical barrier to capture without light. Any error in HSE06's gap passes into these energies.", "At a charge of 0 the electron settles on La, whose empty 4f levels r²SCAN puts too low, so that charge's energy and levels aren't settled.", "These numbers aren't settled, and are only for information. With the Fermi level at the valence-band top, the formation energy came out at 1.02 eV at a charge of 0. A localised carrier's energy is from an orbital of the distorted cell without it, and moves with its band edge from r²SCAN to HSE06. Counted from the valence-band top, the runs put the level (+1/0) at 3.86 eV.", "O₂ is taken as no richer than at 1000 K and 1 bar, and all else is at 0 K. With the Fermi level less than 2.83 eV above the valence-band top its energy is below zero, so it would form until it had pushed the Fermi level back.", "Only the nearest neighbours are listed, so longer bonds may be left out. HSE06 often makes so wide a gap too narrow, by a few tenths of an eV or, in the widest, by over 2 eV, so levels may lie further from one edge or both than is given, and one just inside the true gap may be missed. The edges' error also passes into the formation energies of charged states, and of those with a shallow or localised carrier."], "on_the_method": {"known_error": "Twenty donors' levels were 0.15 eV from measured ones on average, but the seven deeper than 0.1 eV were 0.4 off and the worst 1.4; formation energies were 0.5 eV off for Schottky and Frenkel pairs, nearly all in halides, and a like calculation of neutral oxygen vacancies was 0.8 eV off."}}, "run_times": {"this_property": ["Our DFT code, r²SCAN single point (28 atoms, 48 k-points): 28 s on 4 vCPUs (Intel Xeon).", "Our DFT code, HSE06 single point with band energies (28 atoms, 18 k-points, bands at 1 k-point): 35 s on 16 vCPUs (AMD EPYC).", "Our DFT code, r²SCAN single point with band energies (28 atoms, 75 k-points, bands at 4 k-points): 21 s on 4 vCPUs (Intel Xeon).", "Our DFT code, r²SCAN DFPT Γ-point phonons, permittivity and Born charges with their ground state (28 atoms, 48 k-points, further k-points of its own for the field's response): 81 s on 16 vCPUs (AMD EPYC).", "pydefect, finite-size charge corrections, 16 runs: 1 to 3 s each on 4 vCPUs (AMD EPYC), summing to 39 s.", "Its runs, timed or not, include those on the perfect crystal, and any on an element, but not those behind its hull of competing phases."]}}